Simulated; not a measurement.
{"formula": "C18H6Mn3O12", "space_group": "P2_1/c", "property": "effective masses", "method": {"name": "r²SCAN+rVV10 without spin–orbit coupling or phonons, as the bare bands' conductivity masses, averaged over each edge's carriers at 300 K", "program": "The DFT code and BoltzTraP2 26.3.1"}, "notes": ["A carrier's mass is the harmonic mean over directions.", "The distance to the next band is the least at one k-point, among the states within 0.1 eV of the edge.", "A density-of-states mass is that of one band with both spins which would hold as many carriers.", "The moments are held in their order, which a real crystal may have lost at 300 K. Another order, even of nearly the same energy, can halve or double a heavy mass.", "Values are capped at 50 mₑ. A heavier mass is only rough, and the interpolation's noise can make it far too light.", "Coordinates of k are in the reciprocal axes of the conventional cell.", "The remaining notes are on the crystal's structure and ground state.", "Without a U, the gap in r²SCAN+rVV10 of a compound with moments on an open d shell can be several times too narrow.", "r²SCAN+rVV10 can choose the wrong magnetic order, or give one to a crystal that really has none."], "caution": "Some of these results are doubtful; see the notes after them.", "structure": {"cell": {"a": 11.298, "b": 6.475, "c": 12.737, "beta": 124.5}, "sites": [["Mn", "2a", 0, 0, 0], ["Mn", "4e", 0.0961, 0.2155, 0.2731], ["H", "4e", 0.3837, 0.6587, 0.4285], ["H", "4e", 0.3734, 0.1624, 0.0281], ["H", "4e", 0.4388, 0.619, 0.0726], ["C", "4e", 0.1386, 0.6711, 0.2201], ["C", "4e", 0.1666, 0.6201, 0.9852], ["C", "4e", 0.2736, 0.658, 0.2259], ["C", "4e", 0.2877, 0.6448, 0.1232], ["C", "4e", 0.3044, 0.1479, 0.1968], ["C", "4e", 0.3967, 0.6571, 0.3506], ["C", "4e", 0.4262, 0.638, 0.1501], ["C", "4e", 0.4524, 0.1496, 0.226], ["C", "4e", 0.4678, 0.1563, 0.125], ["O", "4e", 0.048, 0.6854, 0.6608], ["O", "4e", 0.0491, 0.7201, 0.9374], ["O", "4e", 0.12, 0.547, 0.2864], ["O", "4e", 0.1905, 0.5021, 0.9216], ["O", "4e", 0.2039, 0.1162, 0.082], ["O", "4e", 0.2878, 0.1775, 0.2857]], "relaxed_in": "r²SCAN+rVV10", "starting_structure": "a measured one from the Crystallography Open Database"}, "values": {"electron_mass_mₑ": 7.7, "electron_masses_by_direction_mₑ": {"at 2° from the normal to the bc plane": 4.4, "at 2° from c": 7.9, "along b": 29}, "electron_density_of_states_mass_mₑ": 3.9, "effective_density_of_conduction_states_at_300_K_per_cm3": 1.9e+20, "conduction_bottom_at": "zone-boundary point k = (0.5, 0, 0)", "distance_to_the_next_conduction_band_of_its_spin_eV": 0.0, "distance_to_the_conduction_bottom_of_the_other_spin_eV": 0.1, "hole_mass_mₑ": "over 50", "hole_masses_by_direction_mₑ": {"along b": "over 50", "at 6° from c": "over 50", "at 6° from the normal to the bc plane": "over 50"}, "hole_density_of_states_mass_mₑ": 19, "effective_density_of_valence_states_at_300_K_per_cm3": 2.1e+21, "valence_top_at": "zone-boundary point k = (0, 0.5, 0.5)", "distance_to_the_next_valence_band_of_its_spin_eV": 0.0, "distance_to_the_valence_top_of_the_other_spin_eV": 0.68}, "ground_state": {"method": "r²SCAN+rVV10", "program": "dft", "energy_above_hull_meV_per_atom": 182, "magnetic_order": "ferrimagnetic", "kind_of_order_is_decided_in_this_method": false}, "notes_on_the_results": {"notes": ["The valence band comes within 0.02 eV of its top at the zone-boundary point k = (0.5, 0, 0) too.", "Holes, whose edge lies at the zone-boundary point k = (0, 0.5, 0.5): 460 mₑ along b, 1300 at 6° from c and 2700 at 6° from the normal to the bc plane, with a harmonic mean of 910. Their band comes within 0.02 eV of that edge at the zone-boundary point k = (0.5, 0, 0), where the gap counts as direct. Their density-of-states mass, that of one band with both spins which would hold as many carriers as all their valleys do, is 19.1 mₑ. Two bands of one spin meet at the edge, to within 5 meV. The other spin's edge lies about 0.68 eV lower.", "The gap of these bands, 1.42 eV, is well under HSE06's, 3.09, so their edges may be other states than the real ones, or have other shapes.", "The remaining notes are on the crystal's structure and ground state.", "The magnetic order is undecided, since the lowest states are too close to rank with confidence.", "The gap depends on the order: in r²SCAN+rVV10 and on the same k-points, another state, with opposed spins and no net moment, has a gap that is 0.07 eV wider."], "on_the_method": {"known_error": "We have no test on magnets or on bands as narrow as its electrons' and holes', whose masses depend strongly on the functional, and whose real carriers often hop as small polarons."}}, "run_times": {"this_property": ["r²SCAN+rVV10 single point with band energies, 8 runs (78 atoms, 48 k-points, spin-polarised): from 36 s (bands at 1 k-point) to 4.0 min (bands at 160 k-points) on 16 vCPUs (AMD EPYC), summing to 18 min.", "BoltzTraP2, band interpolation and Boltzmann transport (78 atoms, 10 bands, 183 irreducible k-points): 4 s on 4 vCPUs (AMD EPYC).", "Together these used 4.8 vCPU-hours."]}}